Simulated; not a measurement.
{"formula": "MgCo2(PO4)2F2", "space_group": "P-1", "property": "Bader charges", "method": {"name": "r²SCAN+U (U = 2.3 eV on Co), with Bader's analysis of the density", "program": "our DFT code", "known_error": "In our tests on over 100 crystals, our DFT code's and VASP's mean charges of an element differed by 0.01 e in the median, and by about 0.3 e at most, in perchlorates, where our DFT code's match a calculation with all the electrons."}, "notes": ["Sites are numbered by element in the order of the structure's list, and are given only where an element's atoms differ by 0.05 e or more.", "A Bader charge is not an oxidation state: in a salt it's usually smaller, and in an alloy it also counts how the atoms share the space.", "Our own script averages the atoms' charges, and gives any maximum of the density on a bond between two like atoms of a non-metal or metalloid to those atoms.", "The remaining notes are on the crystal's structure and ground state.", "In our tests on oxides, the gap in r²SCAN with a U missed measured ones by 0.5 eV on average, and was about as often too wide as too narrow.", "r²SCAN+U can choose the wrong magnetic order, or give one to a crystal that really has none."], "caution": "The crystal's structure or ground state is in some doubt; see the notes after the results.", "values": {"mean_charges_e": {"Mg": 1.78, "Co": 1.88, "P": 3.89, "O": -1.47, "F": -0.78}, "charges_of_unlike_sites_e": {"Co1": 1.84, "Co2": 1.93, "O1": -1.48, "O2": -1.51, "O3": -1.41, "O4": -1.48}, "mean_basin_volumes_Å3": {"Mg": 4.6, "Co": 7.6, "P": 2.8, "O": 15.0, "F": 13.1}}, "structure": {"cell": {"a": 5.094, "b": 5.324, "c": 7.232, "alpha": 110.72, "beta": 108.3, "gamma": 92.15}, "sites": [["Mg", "1a", 0, 0, 0], ["Co", "1c", 0, 0.5, 0], ["Co", "1f", 0.5, 0, 0.5], ["P", "2i", 0.384, 0.5895, 0.7406], ["O", "2i", 0.1777, 0.6695, 0.8643], ["O", "2i", 0.3138, 0.3112, 0.0918], ["O", "2i", 0.3326, 0.2782, 0.6393], ["O", "2i", 0.3361, 0.7322, 0.5897], ["F", "2i", 0.1468, 0.8692, 0.2336]], "relaxed_in": "r²SCAN+U (U = 2.3 eV on Co)", "starting_structure": "a calculated one from the Materials Project"}, "ground_state": {"method": "r²SCAN+U", "program": "our DFT code", "energy_above_hull_meV_per_atom": 77, "magnetic_order": "antiferromagnetic", "kind_of_order_is_decided_in_this_method": false}, "notes_on_the_results": {"notes": ["The remaining notes are on the crystal's structure and ground state.", "Learned potentials relaxed some other structures of this formula and put them higher, and DFT didn't calculate them, so one may still be lower."]}, "run_times": {"this_property": ["Our DFT code, r²SCAN+U single point with Bader charges (30 atoms, 120 k-points, spin-polarised): 66 s on 16 vCPUs (AMD EPYC)."]}}